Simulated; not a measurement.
{"formula": "CaGa2P2", "space_group": "P6_3/mmc", "property": "dielectric response", "method": {"name": "r²SCAN perturbation theory, at 0 K", "program": "dft", "known_error": "In our tests against measurements, in r²SCAN, electronic permittivities of main-group and closed-shell compounds were typically 4% too high (65 crystals), and static ones under 20 were 4% off (85, mostly measured at room temperature)."}, "notes": ["In our tests on crystals that have gaps under 1.5 eV and no Pb or Bi, the electronic permittivity was up to 40% off.", "The indices and the reflectance, at normal incidence, hold well below the gap and above the vibrations, and the polarisability is by Clausius and Mossotti's relation. A single permittivity is a mean over directions, and the single index and the reflectance follow from the mean electronic permittivity. The principal indices are listed lowest first, and the birefringence is their spread.", "Tensors have x along a and y in the plane of a and b, and a Born tensor is that of the atom at its site's listed position, with a row for each direction of the field.", "The listed frequencies are harmonic, at Γ and transverse, with each degenerate set given once. Stability away from Γ wasn't calculated."], "caution": "The crystal's structure or ground state is in some doubt; see the notes after the results.", "structure": {"cell": {"a": 3.839, "c": 16.397}, "sites": [["Ca", "2a", 0, 0, 0], ["Ga", "4f", "1/3", "2/3", 0.1754], ["P", "4f", "1/3", "2/3", 0.6154]], "relaxed_in": "r²SCAN", "starting_structure": "a calculated one from the Materials Project"}, "values": {"static_permittivity": 16.1, "electronic_permittivity": 10.4, "ionic_permittivity": 5.72, "refractive_index": 3.23, "principal_refractive_indices": [3.201, 3.201, 3.277], "birefringence": 0.076, "reflectance_below_the_gap": 0.277, "electronic_polarisability_Å3_per_formula_unit": 18.9, "static_permittivity_tensor": [[15.1, 0, 0], [0, 15.1, 0], [0, 0, 18.1]], "electronic_permittivity_tensor": [[10.2, 0, 0], [0, 10.2, 0], [0, 0, 10.7]], "born_charges_e": [{"site": "Ca", "mean": 2.68, "tensor": [[2.15, 0, 0], [0, 2.15, 0], [0, 0, 3.75]]}, {"site": "Ga", "mean": 1.74, "tensor": [[2.06, 0, 0], [0, 2.06, 0], [0, 0, 1.12]]}, {"site": "P", "mean": -3.08, "tensor": [[-3.13, 0, 0], [0, -3.13, 0], [0, 0, -3.0]]}], "infrared_active_frequencies_cm-1": [150, 225, 260, 302], "permittivity_that_each_adds": [0.34, 0.92, 1.55, 2.9], "other_optical_frequencies_cm-1": [61, 69, 91, 101, 144, 149, 217, 278, 298, 298, 302, 307, 325, 333], "highest_polar_longitudinal_frequency_cm-1": 361}, "ground_state": {"method": "r²SCAN", "program": "dft", "energy_above_hull_meV_per_atom": 0, "magnetic_order": "none"}, "notes_on_the_results": {"notes": ["Of the 5.72 that the ions add to the mean permittivity, 2.90 comes from the vibration at 302 cm⁻¹ (kinetic energy 74% P and 21% Ga), 1.55 from that at 260 cm⁻¹ (73% P and 25% Ga) and 0.92 from that at 225 cm⁻¹ (82% Ca and 17% Ga). The lowest vibration that adds 0.1 or more is at 150 cm⁻¹ (79% Ca and 21% Ga), and adds 0.34. The polar vibrations' mean frequency, weighted by what each adds and taken over inverse squares, is 254 cm⁻¹.", "The lowest optical vibration's kinetic energy is 56% Ga, 23% P and 21% Ca, and the highest one's 60% P, 26% Ga and 14% Ca.", "The structure's symmetry forbids piezoelectricity.", "The remaining notes are on the crystal's structure and ground state.", "In r²SCAN, a gap as narrow as this crystal's is often half the real one, or less."]}, "run_times": {"this_property": ["r²SCAN DFPT Γ-point phonons, permittivity and Born charges with their ground state (10 atoms, 128 k-points, 784-point k-mesh for the field's response in a reduced basis): 3.2 min on 16 vCPUs (AMD EPYC)."]}}